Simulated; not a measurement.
{"property": "core-level binding energies and their shifts (XPS)", "surface": "bare diamond(100), with symmetric dimers (2×1)", "species": "SiH4 (silane), after a reaction on the surface. It is split into SiH3 (bonded to the surface's C) and H (bonded to the surface's C). Within the adsorbate 1 Si–H bond opened.", "structure_from": "r²SCAN+rVV10 in our DFT code relaxed it, after a search with a learned potential. That search was for the whole adsorbate and met this product on the way, so other products may lie lower, and the barrier to it wasn't calculated. In that functional it lies at -3.98 eV from the clean slab and the free adsorbate.", "series": ["Core levels of the products of the adsorption of the hydrides of Si, P, S and Cl on bare diamond(100), with symmetric dimers (2×1), changing the element", "Core levels of the products of the adsorption of the chlorosilanes on bare diamond(100), with symmetric dimers (2×1), changing the number of Cl", "Core levels of the products of the adsorption of SiH4 on the bare (100) faces of group IV, changing the crystal"], "slab": "The slab was cut from the bulk crystal, with 8 atomic layers and a back of H-ended dimers. The lowest 3 layers and their H are held. Here its cell has 128 C, 20 H and Si in all, on 1.01 nm², which makes 0.99 of the added species per nm².", "definition": "A binding energy is the energy that takes one electron out of that atom's core shell, with the other electrons relaxed and the nuclei held, as in the main line of an X-ray photoelectron spectrum (XPS). It counts from the clean face's vacuum level, with the substrate's own lines held where they are on the clean face, as spectra are aligned in practice. A measured spectrum counts from the sample's Fermi level, and so lies several eV lower, so it's the distances between the lines here, the substrate's included, that compare with one. A shift is this line less the other, so that a positive one is a higher binding energy. Its initial-state part is the change in the depth of the shell's Kohn–Sham level without a hole, and its final-state part is the rest, which is negative where the hole is better screened. Satellites, multiplets and vibrations are left out.", "method": "Plane-wave PAW DFT in VASP 6.6.1, in r²SCAN, HSE06 and PBEsol, all on that one structure, with a cutoff of 450 eV, real-space projectors, Gaussian smearing of 0.05 eV, a shifted 2×2 mesh, and the Coulomb kernel cut off across the vacuum. The PAW files are C, H and Si_GW. Each energy is the difference of two self-consistent total energies, with and without the hole (ΔSCF). The hole is spherical and has no spin, and the rest of the core is frozen. The runs have no spin. The electron leaves the slab. Our own classical correction turns the thin slab, with a hole in every cell, into a thick solid with one hole. It treats the hole as a charge in a layered dielectric (after Komsa and Pasquarello, Phys. Rev. Lett. 110, 095505, 2013), whose permittivity is the slab's own answer to a field in r²SCAN. With a hole the bands' fillings are held, with few or no empty bands, so VASP's warnings of too few bands and of their order are expected. The energy is minimised until a step gains under 3 meV, or for at most 16 steps (twice, if those still gain over 30), in PBEsol from the ground state's orbitals, and then in each other functional from the last one's. That aims at the state which grows out of the ground state, though where the hole pulls an empty level down, electrons can drift into it. HSE06 took one point of that mesh, plus r²SCAN's change from there to the whole mesh. Charges are Bader's, from critic2, and count the hole's own. They're only a rough guide to a shift, since a hole makes its atom's basin swell, and the border between two atoms of one element moves easily. So a species' gain of Bader electrons overstates what the hole draws from the slab, most of all where its atom is bonded to the surface. A bond here is a distance within about 0.4 Å of the sum of two covalent radii. For H that is 0.3 Å, so a line's fragment may be named without an H that bridges to the surface.", "scale": "The calculation gives only differences, so each functional is made to match one measured line of each element, which no shift depends on: Si 2p3/2 at 107.1 eV in SiH4 gas (our estimate from the 107.3 eV that Ozaki et al., 2016 give for Si 2p, which we take for the doublet's centre); C 1s at 290.84 eV in CH4 gas (as given by Wang and Chong, 2025).", "known_errors": "Our lab check was on bare and ended faces of Si, Ge, diamond and SiC, small organic molecules on Si and Ge, and bare III–V faces. r²SCAN missed 31 measured shifts between two lines of one element in one sample by 0.12 eV on average, or 25% of their mean size (HSE06 by 0.12 eV and PBEsol by 0.14 eV), and by 0.6 at most, and had the right sign in 24 of the 25 of 0.2 eV or more. It missed 6 distances between lines of unlike elements by 0.17 eV on average, or 0.06% (HSE06 by 0.16 eV and PBEsol by 0.24 eV), and by 0.3 at most. In a change of those from one species or surface to another it missed by 0.23 eV, or 25% of the changes' mean size. That met our own marks. It had no case like this one, with such a species on this sort of substrate, so these values' errors may be larger. On the molecules by which we chose the PAW files, r²SCAN's shifts differed on average from those of all-electron PySCF, whose whole core relaxes, by 0.18 eV for Si (7%; 6 molecules; 0.11 eV in the final-state part alone) and 0.05 eV for C (1%; 10 molecules; 0.03 eV in the final-state part alone). In tests on a few insulators and semiconductors, a line moved by 0.03 eV on average and 0.16 at most with the holes twice as far apart, at the same coverage (21 holes, in PBEsol); by 0.03 eV on average and 0.10 at most with a thicker slab (9 holes, in PBEsol); by 0.01 eV on average and 0.08 at most with a finer k-mesh (15 holes, in PBEsol); by 0.03 eV on average and 0.13 at most with a cutoff of 600 eV and exact projectors (9 holes, in r²SCAN). No shift of a surface species from a free molecule was checked against measurements, and such a one also has the error of the face's vacuum level. The lines are for this coverage, and include the field of the species in the other cells. In three PBEsol tests outside metals, a quarter of the coverage moved a line by 0.14 to 0.37 eV, or 14 to 27% of the species' change to the vacuum level. A line also depends on its structure: bonds 0.02 Å shorter moved one molecule's Hf 4f by 0.22 eV.", "substrate": {"about": "Its own lines are of a hole on one atom near the clean slab's middle, which is only 3 Å under its outermost atoms, moved by their initial-state shifts to the mean of that element's atoms there.", "binding_energy_eV": {"C 1s": {"r²SCAN": 290.95, "HSE06": 291.0, "PBEsol": 291.06}}, "standard_deviation_of_those_atoms'_levels_in_r²SCAN_eV": {"C": 0.3}, "electronic_permittivity_in_the_slab's_middle_in_r²SCAN": 6.2, "change_of_the_vacuum_level_from_the_clean_face's_in_r²SCAN_eV": -0.36}, "lines": [{"line": "Si 2p3/2", "atom": "Si1", "which_is": "Si in SiH3, bonded to 3 H, and to C of the surface", "atoms_like_it_with_itself": 1, "bond_lengths_ang": {"H": [1.48, 1.48, 1.48], "surface C": [1.91]}, "height_over_the_clean_face's_outermost_heavy_atom_ang": 1.9, "binding_energy_eV": {"r²SCAN": 105.93, "HSE06": 105.95, "PBEsol": 105.9}, "shifts": [{"from": "free SiH4's Si bonded to 4 H", "eV": {"r²SCAN": -1.17, "HSE06": -1.15, "PBEsol": -1.2}, "initial-state_part_in_r²SCAN_eV": 0.75, "final-state_part_in_r²SCAN_eV": -1.92}], "in_r²SCAN": {"bader_charge_without_and_with_the_hole_e": [2.61, 1.66], "species'_gain_of_bader_electrons_with_the_hole": 0.7, "correction_for_the_hole's_images_already_included_eV": 2.84}}, {"line": "C 1s", "atom": "C2", "which_is": "surface C bonded to 3 C, and to Si of the species", "atoms_like_it_with_itself": 1, "bond_lengths_ang": {"C": [1.54, 1.54, 1.63], "species Si": [1.91]}, "height_over_the_clean_face's_outermost_heavy_atom_ang": 0.1, "binding_energy_eV": {"r²SCAN": 290.13, "HSE06": 290.22, "PBEsol": 290.29}, "shifts": [{"from": "the substrate's own line", "eV": {"r²SCAN": -0.82, "HSE06": -0.78, "PBEsol": -0.78}, "initial-state_part_in_r²SCAN_eV": -0.71, "final-state_part_in_r²SCAN_eV": -0.11}], "in_r²SCAN": {"bader_charge_without_and_with_the_hole_e": [-0.61, -1.18], "correction_for_the_hole's_images_already_included_eV": 2.53}}, {"line": "C 1s", "atom": "C3", "which_is": "surface C bonded to H and 3 C", "atoms_like_it_with_itself": 1, "bond_lengths_ang": {"H": [1.09], "C": [1.53, 1.53, 1.63]}, "height_over_the_clean_face's_outermost_heavy_atom_ang": 0.1, "binding_energy_eV": {"r²SCAN": 290.51, "HSE06": 290.58, "PBEsol": 290.59}, "shifts": [{"from": "the substrate's own line", "eV": {"r²SCAN": -0.44, "HSE06": -0.42, "PBEsol": -0.47}, "initial-state_part_in_r²SCAN_eV": -0.58, "final-state_part_in_r²SCAN_eV": 0.14}], "in_r²SCAN": {"bader_charge_without_and_with_the_hole_e": [0.02, -0.95], "correction_for_the_hole's_images_already_included_eV": 2.49}}], "agreement_of_the_functionals": {"shifts_whose_sign_they_agree_on": 3, "shifts_whose_sign_they_disagree_on": 0, "their_mean_span": "0.05 eV, or 6% of the shifts' mean size"}, "clean_face's_top_atoms'_binding_energies_in_r²SCAN_eV": ["C bonded to 3 C, 0.0 Å deep: 289.79", "C bonded to 4 C, 0.7 Å deep: 290.90", "C bonded to 4 C, 1.7 Å deep: 290.50", "C bonded to 4 C, 1.5 Å deep: 291.21"], "structure": {"about": "In Å, with z along the outward normal. The atoms with lines are numbered, and the rest of the species and the slab's nearest atoms follow.", "cell_ang": [[10.062, 0.0, 0.0], [0.0, 10.062, 0.0], [0.0, 0.0, 20.0]], "atoms": ["Si1 0.00 0.00 0.00", "C2 0.00 0.76 -1.75", "C3 0.00 2.39 -1.77", "H 1.21 -0.84 0.17", "H 0.00 1.08 1.02", "H -1.22 -0.83 0.17", "H 0.00 2.84 -0.77", "C -1.24 2.75 -2.58", "C 1.24 2.75 -2.58", "C -1.24 0.42 -2.60", "C 1.24 0.42 -2.60", "C -1.23 1.61 -3.63", "C 1.23 1.61 -3.63", "C 2.51 2.27 -1.91", "C -2.51 2.27 -1.91", "C 2.51 0.89 -1.93", "C -2.51 0.89 -1.93", "C -1.26 4.09 -3.39", "C 1.26 4.09 -3.39", "C -1.26 -0.94 -3.39", "C 1.26 -0.94 -3.39", "C 0.00 1.61 -4.49", "C 0.00 4.09 -4.33", "C 0.00 -2.77 -1.91", "C 0.00 -0.94 -4.33", "C 1.26 -2.28 -2.58", "C -1.26 -2.28 -2.58", "C 2.52 -2.77 -1.90", "C -2.51 -2.77 -1.90", "C -1.26 5.45 -2.60"]}, "run_times": ["the ground state of a slab in VASP, in PBEsol and then r²SCAN, with its answer to a field (149 atoms): 507 s on 16 vCPUs (AMD EPYC).", "the ground state of a slab in VASP, in PBEsol and then r²SCAN and then HSE06 (149 atoms): 757 s on 16 vCPUs (AMD EPYC).", "a core hole of a slab in VASP, in PBEsol and then r²SCAN, 3 runs (149 atoms): 267 to 342 s each on 16 vCPUs (AMD EPYC, Intel Xeon).", "a core hole of a slab in VASP, in PBEsol and then r²SCAN and then HSE06, 3 runs (149 atoms): 517 to 849 s each on 16 vCPUs (AMD EPYC)."]}